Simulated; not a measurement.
{"formula": "Ni14PdCu", "space_group": "Amm2", "property": "Bader charges", "method": {"name": "r²SCAN, with Bader's analysis of the density", "program": "our DFT code", "known_error": "In our tests on over 100 crystals, our DFT code's and VASP's mean charges of an element differed by 0.01 e in the median, and by about 0.3 e at most, in perchlorates, where our DFT code's match a calculation with all the electrons."}, "notes": ["Sites are numbered by element in the order of the structure's list, and are given only where an element's atoms differ by 0.05 e or more.", "A Bader charge is not an oxidation state: in a salt it's usually smaller, and in an alloy it also counts how the atoms share the space.", "Our own script averages the atoms' charges, and gives any maximum of the density on a bond between two like atoms of a non-metal or metalloid to those atoms.", "Electrons between the atoms, as in an electride, count as an atom's unless the density has a maximum there.", "The remaining notes are on the crystal's structure and ground state.", "r²SCAN can give a metal moments that are too large, or that the real one lacks, and can choose the wrong order."], "values": {"mean_charges_e": {"Ni": 0.02, "Pd": -0.4, "Cu": 0.09}, "charges_of_unlike_sites_e": {"Ni1": -0.04, "Ni2": 0.01, "Ni3": 0.04, "Ni4": 0.02, "Ni5": -0.02, "Ni6": 0.04, "Ni7": 0.04}, "mean_basin_volumes_Å3": {"Ni": 10.8, "Pd": 14.2, "Cu": 10.5}}, "structure": {"cell": {"a": 8.152, "b": 4.978, "c": 8.636}, "sites": [["Ni", "2a", 0, 0, 0], ["Ni", "2a", 0, 0, 0.5003], ["Ni", "4c", 0.2451, 0, 0.1634], ["Ni", "4c", 0.2488, 0, 0.6652], ["Ni", "4d", 0, 0.2501, 0.7488], ["Ni", "4e", 0.5, 0.2489, 0.0824], ["Ni", "8f", 0.2432, 0.2471, 0.9169], ["Pd", "2b", 0.5, 0, 0.3324], ["Cu", "2b", 0.5, 0, 0.833]], "relaxed_in": "r²SCAN", "starting_structure": "a calculated one from the Alexandria database"}, "ground_state": {"method": "r²SCAN", "program": "our DFT code", "energy_above_hull_meV_per_atom": 58, "magnetic_order": "ferromagnetic"}, "run_times": {"this_property": ["Our DFT code, r²SCAN single point with Bader charges (16 atoms, 1,296 k-points, spin-polarised): 26 min on 16 vCPUs (Intel Xeon)."]}}